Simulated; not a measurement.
{"property": "migration barrier, by several methods", "host": "Ga2O3", "host_structure": "β-phase", "defect": "interstitial C", "charge": 0, "unpaired_electrons": 0, "definition": "The highest point of the lowest path that was found on which the guest can travel without end in at least one direction, counted from the defect's lowest form (a form is a relaxed local minimum), at a fixed charge and spin. As for diffusion in equilibrium, the path needn't pass through that form, though a guest that starts there has to get out of it first. The guest may take a host atom's site while that atom stays beside it (within 3.3 Å for the lowest form, unless the path has a lower one, and about 4.5 Å on the way, or 0.3 Å more in the larger cell). It leaves out the energy to form the defect, and any trapping at others. That path is r²SCAN's, for travel along [0 1 0]. A rough first look in r²SCAN tried the charges +4, +2, 0 and −2. This one was taken as the lowest of those over part of the gap. It needn't be the stable one at a given Fermi level.", "in_every_method": "The structures are r²SCAN's, in fixed supercells on the host's r²SCAN lattice, and the other methods' values are at those. A method shares the doubts of those that it builds on. There is no zero-point, thermal or spin–orbit term, and the two functionals have no added dispersion term. The values are for supercells with no spin polarisation, and a state with opposite moments on two parts of the defect can be lower.", "check_against_measurements": "The only measured barriers of interstitials in oxides were of H, Li and He in TiO₂, SnO₂ and In₂O₃. The methods agreed far better with each other than with those. The search can miss a lower form or path, which no later method would mend, and a measured barrier can include trapping or be along a harder direction.", "methods": [{"method": "r²SCAN", "program": "dft", "how": "Plane-wave PAW DFT, on the host's r²SCAN lattice, with the supercell fixed and all atoms free. Forms were relaxed from many starts and joined by climbing-image elastic bands, in r²SCAN at 420 eV, in 90 sites with one mean-value k-point. The search then went on from its low forms and hops in 240 sites with one mean-value k-point. In all it took 163 relaxations and 146 bands in r²SCAN. r²SCAN's barrier is from single points on the deciding structures, at 520 eV with 2×2×2 k-points. Those runs were made earlier, and aren't among the times below.", "known_error": "It missed 5 measured barriers in oxides by 0.42 eV on average (at worst 1.16 too low).", "barrier_eV": 1.81}, {"method": "HSE06", "program": "dft", "how": "r²SCAN's value, plus the change from r²SCAN to HSE06 in self-consistent single points, in 90 sites at 520 eV with one mean-value k-point.", "known_error": "It missed 5 measured barriers in oxides by 0.44 eV on average (at worst 1.17 too low).", "barrier_eV": 1.78}, {"method": "RPA+ on r²SCAN's orbitals", "program": "dft", "how": "r²SCAN's value, plus the change from r²SCAN to exact exchange with random-phase correlation and a local short-range correction, evaluated once on r²SCAN's orbitals. That is for the whole cell of 90 sites at 500 eV, without the cores' correlation, at the one k-point (½, ½, 0).", "known_error": "It missed 5 measured barriers in oxides by 0.47 eV on average (at worst 1.16 too low). Another k-point moved its change by up to 0.24 eV in a test with a small gap, and by 0.03 or less in four others.", "barrier_eV": 1.84, "each_run_with_its_scf": ["22.1 minutes on 32 vCPUs, with 24 GiB", "22.3 minutes on 32 vCPUs, with 24 GiB"]}, {"method": "RPA+ on HSE06's orbitals", "program": "dft", "how": "HSE06's value, plus the change from HSE06 to exact exchange with random-phase correlation and a local short-range correction, evaluated once on HSE06's orbitals. That is for the whole cell of 90 sites at 500 eV, without the cores' correlation, at the one k-point (½, ½, 0).", "known_error": "It missed 5 measured barriers in oxides by 0.47 eV on average (at worst 1.16 too low). Other k-points moved its change by up to 0.05 eV in five hops in Si and Ge.", "barrier_eV": 1.85, "each_run_with_its_scf": ["26.6 minutes on 32 vCPUs, with 34 GiB", "27.7 minutes on 32 vCPUs, with 34 GiB"]}, {"method": "CCSD(T) embedded in RPA+", "program": "dft", "how": "The value in RPA+ on HSE06's orbitals, plus the change when coupled cluster with singles, doubles and perturbative triples replaces it for 58 electrons on and around 1 C, 3 O and 3 Ga, in the same cell and at the same k-point. It keeps about 8 to 11 virtual natural orbitals for each occupied one, with an MP2 correction for more. The rest of the crystal stays in RPA+.", "known_error": "It missed 5 measured barriers in oxides by 0.46 eV on average (at worst 1.13 too low). A larger region or more virtual orbitals moved it by up to 0.03 eV in five simple closed-shell hops.", "barrier_eV": 1.86, "each_run_with_its_scf_and_rpa": ["58.1 minutes on 32 vCPUs, with 34 GiB", "58.9 minutes on 32 vCPUs, with 34 GiB"]}], "warnings_in_those_runs": {"correlation_precision": "With these settings, the correlated method runs partly below double precision."}, "structures": {"about": "r²SCAN's places in the smaller cell, in Å, of the atoms near the change, at the minimum and then at the saddle, where like atoms are paired by nearness. The saddle needn't lie beside the minimum, so the arrows needn't show a single hop, and an atom's periodic image may be nearer to the guest than the place that is shown. A star marks CCSD(T)'s region.", "unit_cell_ang": [[12.255, 0.0, 0.0], [0.0, 3.039, 0.0], [-1.386, 0.0, 5.64]], "supercell_ang": [[0.0, -9.117, 0.0], [7.513, -4.558, -5.64], [10.869, 0.0, 5.64]], "atoms": ["C* 0.00 0.00 0.00 → -0.88 0.64 -0.84", "O* -0.48 -1.13 -0.22 → -0.45 -0.63 -0.31", "O* -1.56 1.11 -2.20 → -1.65 0.86 -2.36", "Ga* 0.39 1.23 -1.48 → 0.64 1.55 -1.42", "Ga* 0.61 -0.19 1.83 → 0.38 -0.38 1.45", "Ga* -2.88 1.11 -0.88 → -2.81 1.08 -0.69", "O* 0.02 2.74 -0.28 → 0.16 2.98 -0.23", "Ga 0.37 -2.07 -1.69 → 0.36 -1.90 -1.61", "O -2.39 1.08 0.90 → -2.67 1.12 1.15", "O 0.50 -0.48 -2.87 → 0.51 -0.50 -2.93", "O 2.32 1.17 -1.10 → 2.41 1.23 -1.10", "O 1.60 1.34 1.97 → 1.42 1.13 1.60", "O 1.48 -1.82 1.81 → 1.45 -1.85 1.71", "O -0.89 -0.39 2.89 → -0.90 -0.39 2.77", "Ga -1.38 -0.44 -3.60 → -1.34 -0.48 -3.67", "O -1.60 -2.02 -2.28 → -1.57 -2.02 -2.23", "O 2.23 -1.87 -1.12 → 2.23 -1.81 -1.07", "O -3.84 -0.42 -1.16 → -3.84 -0.42 -1.10", "Ga 0.51 2.75 1.48 → 0.49 2.73 1.53", "O 0.54 2.61 -2.87 → 0.53 2.68 -2.91", "Ga -2.85 -1.95 -0.88 → -2.84 -1.94 -0.86"]}, "run_times": ["r²SCAN single point, in the DFT code, 2 runs (91 atoms): 10 s each on 16 vCPUs (AMD EPYC).", "HSE06 single point, in the DFT code, 2 runs (91 atoms): 47 to 65 s each on 16 vCPUs (AMD EPYC).", "RPA+ single point on r²SCAN's orbitals, in the DFT code, 2 runs (91 atoms): 1,329 to 1,337 s each on 32 vCPUs (AMD EPYC).", "RPA+ single point on HSE06's orbitals, in the DFT code, 2 runs (91 atoms): 1,599 to 1,662 s each on 32 vCPUs (AMD EPYC).", "CCSD(T) within RPA+ single point on HSE06's orbitals, in the DFT code, 2 runs (91 atoms): 3,491 to 3,534 s each on 32 vCPUs (AMD EPYC)."]}